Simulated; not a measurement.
{"formula": "Ba2DyNpO6", "space_group": "C2/m", "property": "relaxed structure and formation energy", "method": {"name": "r²SCAN", "program": "Our DFT code, and our DFT code for spin–orbit coupling", "known_error": "On compounds of Pa to Cm in our tests, with or without rVV10, it missed over 50 measured formation enthalpies by 0.07 to 0.08 eV per atom and 147 volumes by 2.2% on average."}, "notes": ["A learned potential took the relaxation's first steps, and DFT finished it. No distortion of lower symmetry was looked for, except any that an order of spins or orbitals brings, so the crystal may be unstable against one.", "The values with spin–orbit coupling rest on a further run, with no atom moved and the spins started along c. All the others leave it out. With Pa to Cm we haven't tested the coupling's effect on the formation energy against measurement, and it can differ much between functionals and between programs.", "The hull is built from a list of measured and predicted phases of these elements, in the same method. Most of those were relaxed by a learned potential and then loosely by DFT, which in a few left the potential's cell as it was.", "A label such as O1 counts that element's sites, in the structure's order.", "Dy is calculated as trivalent, with its 4f electrons held in the core, so their moment and levels are left out. Its PAW file is pslibrary's, regenerated with an added f projector that was set by agreement with VASP.", "A partly filled 5f shell has several states in r²SCAN, and a calculation can end in one that is up to 0.1 eV per atom above the lowest, with another gap and another ranking of the magnetic orders. An order of the 5f electrons can distort a crystal far more here than it really does: in our tests it strained a cubic one by 3.5%.", "The moments on neptunium are the spins alone, without the orbital moment, which opposes the spin and is usually as large or larger. The real moments on neptunium, and their order, may be quite different, or they may vanish.", "Neptunium has no stable isotope, so this crystal is radioactive.", "Its gap is called direct or indirect in the zone of the magnetic cell, which is twice as large as the crystal's primitive cell and folds its bands. r²SCAN puts the filled 5f levels of neptunium too high and the empty ones too low, so the real gap may be much wider than r²SCAN's, as it was by 1.5 to 2 eV in our tests of three dioxides.", "With spin–orbit coupling a gap in r²SCAN is usually too narrow, so it needn't be nearer the real one than the gap without.", "r²SCAN can choose the wrong magnetic order, or give one to a crystal that really has none."], "caution": "Some of these results are doubtful; see the notes after them.", "structure": {"cell": {"a": 10.599, "b": 6.118, "c": 6.189, "beta": 125.45}, "sites": [["Ba", "4i", 0.2511, 0, 0.7579], ["Dy", "2a", 0, 0, 0], ["Np", "2d", 0, 0.5, 0.5], ["O", "4i", 0.2571, 0, 0.3261], ["O", "8j", 0.0393, 0.2565, 0.7837]], "relaxed_in": "r²SCAN", "before_relaxation": {"source": "a calculated one from the Alexandria database", "space_group": "I4/m", "cell": {"a": 6.153, "c": 8.837}, "sites": [["Ba", "4d", 0, 0.5, 0.25], ["Dy", "2a", 0, 0, 0], ["Np", "2b", 0, 0, 0.5], ["O", "4e", 0, 0, 0.2565], ["O", "8h", 0.2093, 0.3045, 0]]}}, "values": {"formation_energy_eV_per_atom": -3.471, "energy_above_hull_meV_per_atom": 0, "band_gap_eV": 1.09, "gap_is_direct": true, "least_direct_gap_eV": 1.09, "density_g_per_cm3": 7.82, "volume_Å3_per_atom": 16.35, "magnetic_order_without_4f_moments": "antiferromagnetic", "kind_of_order_is_decided_in_this_method": false, "net_moment_without_4f_moments_μB_per_formula_unit": 0.0, "formation_energy_with_spin_orbit_eV_per_atom": -3.487, "band_gap_with_spin_orbit_eV": 0.9, "dimensions_of_bonding": 3, "is_polar": false, "nearest_neighbours_Å": {"Np–O": 2.14, "Dy–O": 2.25, "Ba–O": 2.71}, "neighbours": {"Ba": "11 O at 2.71 to 3.35 Å [1 more O at 3.48 Å]", "Dy": "6 O (4 at 2.25 and 2 at 2.26 Å) [DyO₆ octahedron]", "Np": "6 O (2 at 2.14 and 4 at 2.15 Å) [NpO₆ octahedron]", "O1": "1 Np at 2.14 Å, 1 Dy at 2.26 Å and 3 Ba (1 at 2.71 and 2 at 3.10 Å)", "O2": "1 Np at 2.15 Å, 1 Dy at 2.25 Å and 4 Ba (2 at 2.81 to 2.82 and 2 at 3.32 to 3.35 Å)"}, "shortest_distances_of_other_pairs_Å": {"Ba–Dy": 3.74, "Ba–Np": 3.74}, "lowest_mixture_of_other_formulas": [{"formula": "Ba3NpO6", "space_group": "P2_1/c", "share_of_atoms": 0.5, "formation_energy_eV_per_atom": -3.199, "structure_is_from": "our own calculations"}, {"formula": "Dy2O3", "space_group": "Ia-3", "share_of_atoms": 0.25, "formation_energy_eV_per_atom": -3.904, "structure_is_from": "the Materials Project"}, {"formula": "BaNpO3", "space_group": "Pnma", "share_of_atoms": 0.25, "formation_energy_eV_per_atom": -3.433, "structure_is_by_analogy": true}], "energy_above_that_mixture_meV_per_atom": -37}, "notes_on_the_results": {"notes": ["The crystal's relaxation began in space group I4/m with 10 atoms in the primitive cell, and didn't keep that symmetry.", "Through its 11 O, Ba shares faces with 4 Ba, 3 Dy and 3 Np, edges with 2 Ba, 1 Dy and 1 Np, and corners with 10 Ba. Through its 6 O, Dy shares faces with 6 Ba, edges with 2 Ba, and corners with 6 Np. Through its 6 O, Np shares faces with 6 Ba, edges with 2 Ba, and corners with 6 Dy.", "The formation energy is relative to bcc Ba, hcp Dy (with weak ferromagnetic 5d moments in r²SCAN; another order or stacking of that metal may lie slightly lower), α-Np and O₂ molecules.", "Another structure of this formula, one built by analogy with a form of Ba₂DyUO₆, in space group Fm-3m, lies 23 meV per atom above the crystal.", "Formation energies here have false steps from one lanthanide to the next. In our tests against measurement, and relative to La₂O₃, the sesquioxides in plain r²SCAN are bound too weakly by 0.4 eV for each Pr, 0.25 for Nd and 0.1 for Sm, and too strongly for Tb to Tm. The steps are smaller in alloys. The energy above the hull mostly cancels these steps. These calculations overstate the lanthanides' contraction. In our r²SCAN tests against measured cells, insulators' volumes were typically 2% too large with Pr or Nd and 1 to 2% too small with Dy to Tm, against 0.5% too large with Y, La or Lu.", "The magnetic order is undecided, since the lowest states are too close to rank with confidence.", "The gap depends on the order: in r²SCAN and on the same k-points, another state, with a net moment of 2.0 μB per formula unit, has a gap that is 0.11 eV narrower.", "The earlier builds can't add it with PAW files that hold 4f electrons in the core. The runs started from the ground state's moments, but not from its filling of the f orbitals, and may have ended in another. The two runs' gaps are 1.02 eV with the coupling and 1.21 eV without it, and the gap that is given adds that change to the ground state's own. The run with the coupling was started afresh, and also from the state without it. The starts ended within 0.1 meV per atom of each other, and the first is given. The spins' common axis was held where it started, and another may be lower in energy."]}, "run_times": {"relaxation_and_ground_state": ["The learned potential PET-OMat, first guess at the structure, which DFT may not use (10 atoms): 11 s on 4 vCPUs (AMD EPYC).", "Our DFT code, r²SCAN single point, 7 runs: from 7 s (10 atoms, 5×5×5 k-mesh, light settings) to 53 s (10 atoms, 6×6×6 k-mesh, spin-polarised) on 4 vCPUs (Intel Xeon), summing to 4.2 min.", "Our DFT code, r²SCAN single point, 9 runs (spin-polarised): from 15 s (10 atoms, 4×4×4 k-mesh) to 98 s (20 atoms, 108 k-points) on 16 vCPUs (Intel Xeon), summing to 8.9 min.", "Our DFT code, r²SCAN relaxation, 2 runs (spin-polarised): 47 s (10 atoms, 5×5×5 k-mesh, 7 steps) and 8.3 min (20 atoms, 32 k-points, 12 steps) on 16 vCPUs (Intel Xeon).", "Our DFT code, r²SCAN single point with band energies, 3 runs (20 atoms, 108 k-points, spin-polarised): from 97 s (bands at 15 k-points) to 2.2 min (bands at 46 k-points) on 16 vCPUs (Intel Xeon), summing to 5.7 min.", "Our DFT code, r²SCAN single point with band energies (20 atoms, 24 k-points, bands at 16 k-points, spin-polarised): 27 s on 16 vCPUs (Intel Xeon).", "Our DFT code, r²SCAN+SOC single point with band energies, 2 runs (20 atoms, 24 k-points, bands at 16 k-points, with a search for the band edges over many further k-points): 76 s and 93 s (after an SCF without the coupling) on 16 vCPUs (Intel Xeon).", "Together these used 7.5 vCPU-hours."]}}